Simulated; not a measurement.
{"formula": "LaNiSi2", "space_group": "Cmcm", "property": "pair of antisites", "of": {"defect": "Ni and Si on each other's sites", "charge": 0}, "method": {"name": "r²SCAN supercell, relaxed in a fixed cell", "program": "dft", "known_error": "It wasn't checked against measurement; in our tests larger cells changed it by up to 0.52 eV, and may change it by more where the two atoms aren't neighbours or leave their sites."}, "notes": ["Two nearby atoms of unlike elements, from among La, Ni and Si, were exchanged in a supercell of 48 atoms that repeats every 9.4 Å, and all atoms were relaxed in the fixed cell.", "An element's sites are numbered in the order in which the structure lists them."], "structure": {"cell": {"a": 4.229, "b": 16.627, "c": 4.095}, "sites": [["La", "4c", 0, 0.108, 0.25], ["Ni", "4c", 0, 0.3177, 0.25], ["Si", "4c", 0, 0.4591, 0.25], ["Si", "4c", 0, 0.75, 0.25]], "relaxed_in": "r²SCAN", "starting_structure": "a calculated one from the Materials Project"}, "values": {"energy_to_exchange_two_nearby_atoms_eV": 0.71}, "ground_state": {"method": "r²SCAN", "program": "dft", "energy_above_hull_meV_per_atom": 0, "magnetic_order": "none"}, "notes_on_the_results": {"notes": ["The cheapest pair that stays exchanged is Ni–Si1 (2.35 Å), whose exchange takes 0.71 eV.", "The mean distance to the atoms that were nearest to each site goes from 2.36 to 2.52 Å with Si on Ni's site (1 Ni and 4 Si, which end at 2.28 to 2.63 Å) and from 2.42 to 2.32 Å with Ni on Si1's site (3 Si).", "A learned potential (PET-OMat) gave DFT its first guesses, and found no other low minimum by pushing the atoms around this pair, leaving aside any in which it goes back. Also relaxed: La–Ni (5.38 Å), 4.92 eV higher; La–Ni (5.27 Å), 5.54 eV higher; La–Ni (5.48 Å), 5.89 eV higher. Part of that comparison is only on the relaxation's coarser k-points. La–Ni (3.49 Å), La–Ni (3.19 Å) and La–Si1 (3.25 Å) don't count, since on relaxing one of the two atoms goes back to its own site. Further pairs were relaxed only with that potential, which puts Ni–Si2 (2.34 Å), Ni–Si2 (2.40 Å), La–Si1 (3.15 Å) and 2 more higher, though it can misrank them."]}, "run_times": {"this_property": ["The learned potential PET-OMat, relaxations of a supercell with an antisite pair, 2 runs (48 atoms): 32 s (3 defect positions) and 42 s (9 defect positions) on 16 vCPUs.", "r²SCAN relaxation in a fixed cell, 9 runs (48 atoms, 3×3×3 k-mesh): from 39 s (4 steps) to 4.0 min (20 steps) on 16 vCPUs (AMD EPYC), summing to 16 min.", "r²SCAN single point, 17 runs: from 22 s (8 atoms, 1,080 k-points) to 4.2 min (48 atoms, 180 k-points) on 16 vCPUs (AMD EPYC), summing to 28 min.", "r²SCAN single point (8 atoms, 162 k-points): 15 s on 4 vCPUs (AMD EPYC).", "Together these used 12 vCPU-hours.", "Its runs, timed or not, include those on the perfect crystal."]}}